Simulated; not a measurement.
{"formula": "Mn3B4", "space_group": "Immm", "property": "core-level shift in X-ray photoemission", "of": {"line": "Mn 2p", "reference": "ferromagnetic MnP, in space group 62"}, "method": {"name": "r²SCAN without spin–orbit coupling, with a core electron lifted to the Fermi level on one atom in a supercell of 63 atoms, and the valence electrons relaxed (ΔSCF). Our own script subtracts the reference crystal's result", "program": "VASP 6.6.1", "known_error": "Our only tests on magnets were ten lines of Fe, Co, Ni, NiO, Co₃Sn₂S₂, CuBi₂O₄ and VN (to which r²SCAN gives moments), of which divalent Cu's lay 1.5 eV below the measured one, and the others from 0.7 below to 0.4 above, while in ionic oxides without moments most lines were about 1 eV too high."}, "notes": ["The sites of Mn are numbered as the structure lists them, and a value without a site is the mean over its atoms.", "A positive shift is a higher binding energy than the reference's. The initial-state part is from the level's depth in the ground state, and the screening part is positive where the hole is screened less well than in the reference. Satellites, vibrations and surfaces are left out.", "The level's depth is from the crystal's own cell, and the screening part from two runs of the supercell with the same settings, with the hole and without. There the hole's atom is a species of its own, and the others may have softer PAW files.", "The reference was calculated at its measured structure.", "The remaining notes are on the crystal's structure and ground state.", "r²SCAN can give a metal moments that are too large, or that the real one lacks, and can choose the wrong order."], "values": {"binding_energy_from_the_fermi_level_eV": 638.79, "binding_energy_shift_eV": 0.09, "initial_state_part_eV": -0.22, "screening_part_eV": 0.32, "binding_energy_from_the_fermi_level_by_site_eV": {"Mn1": 639.03, "Mn2": 638.68}, "binding_energy_shift_by_site_eV": {"Mn1": 0.33, "Mn2": -0.02}, "initial_state_part_by_site_eV": {"Mn1": 0.08, "Mn2": -0.38}, "screening_part_by_site_eV": {"Mn1": 0.25, "Mn2": 0.35}, "counted_from": "the Fermi level", "reference_counted_from": "the Fermi level"}, "structure": {"cell": {"a": 2.943, "b": 3.004, "c": 12.876}, "sites": [["Mn", "2a", 0, 0, 0], ["Mn", "4j", 0.5, 0, 0.1873], ["B", "4i", 0, 0, 0.4334], ["B", "4j", 0.5, 0, 0.3585]], "relaxed_in": "r²SCAN", "starting_structure": "a measured one from the Crystallography Open Database"}, "ground_state": {"method": "r²SCAN", "program": "our DFT code", "energy_above_hull_meV_per_atom": 20, "magnetic_order": "ferromagnetic"}, "notes_on_the_results": {"notes": ["The spins were started in the crystal's ferromagnetic order. The calculated moment on Mn, if it is real, would split the line into a multiplet. That is left out, since the level is averaged over both spins, so a spectrum's tallest peak may lie elsewhere.", "In the reference, the hole changes its atom's moment from 1.9 to 0.3 μB, which is part of the screening there."]}, "run_times": {"this_property": ["VASP, r²SCAN ground state with its core levels, 2 runs (spin-polarised): 3.5 min (7 atoms, 1,600 k-points) and 4.5 min (8 atoms, 896 k-points) on 16 vCPUs.", "VASP, r²SCAN ΔSCF core-level binding energy from a ground state and a core-hole run, 3 runs (spin-polarised): from 39 min (32 atoms, 4×4×4 k-mesh) to 48 min (63 atoms, 48 k-points) on 16 vCPUs, summing to 2.2 h.", "Together these used 38 vCPU-hours.", "Its runs, timed or not, include those on its reference."]}}